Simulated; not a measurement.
{"formula": "Nd(OH)3", "space_group": "P6_3/m", "property": "quasiparticle band gap", "method": {"name": "G₀W₀ from r²SCAN, without phonons or spin–orbit coupling", "program": "our DFT code", "known_error": "In our tests on five crystals with 4f electrons in the core, to which it gave 4 to 7 eV, G₀W₀ from r²SCAN lay 0.4 to 2.2 eV above the measured gap, mostly an edge of absorption, which real 4f levels can lower."}, "notes": ["The 4f electrons of Nd are held in the core, so this is the gap between the other bands, and any 4f level inside it is missed. There is no harder PAW file with that core, so every run has the usual one for Nd.", "Excitons absorb light below this gap: by some tens of meV in a covalent semiconductor, by up to several tenths of an eV in an oxide, and by 1 to 4 eV where molecular ions or separate groups, such as NO₂⁻ or VO₄³⁻, hold them.", "Our DFT code gives the quasiparticle levels, and our own scripts extrapolate them in plane waves and k-points and interpolate them onto a denser mesh of k-points.", "The remaining notes are on the crystal's structure and ground state.", "Nd is calculated as trivalent, with its 4f electrons held in the core, so their moment and levels are left out. Its PAW file is pslibrary's, regenerated with an added f projector that was set by agreement with VASP."], "caution": "The crystal's structure or ground state is in some doubt; see the notes after the results.", "structure": {"cell": {"a": 6.446, "c": 3.727}, "sites": [["Nd", "2c", "1/3", "2/3", 0.25], ["O", "6h", 0.3926, 0.082, 0.25], ["H", "6h", 0.2752, 0.1326, 0.25]], "relaxed_in": "r²SCAN", "starting_structure": "a calculated one from the Materials Project"}, "values": {"band_gap_eV": 6.53, "gap_type": "direct", "valence_top_at": "Γ", "conduction_bottom_at": "Γ", "least_direct_gap_eV": 6.53, "numerical_error_eV": 0.11, "quasiparticle_weight_at_valence_top": 0.79, "quasiparticle_weight_at_conduction_bottom": 0.86, "gap_between_the_same_states_in_r²SCAN_eV": 4.29, "gap_between_the_same_states_with_bare_exchange_eV": 13.7}, "ground_state": {"method": "r²SCAN", "program": "our DFT code", "energy_above_hull_meV_per_atom": 0, "band_gap_eV": 4.29, "magnetic_order_without_4f_moments": "none"}, "notes_on_the_results": {"notes": ["On 96 k-points, with the screening and the empty bands cut off at 100 eV, G₀W₀'s gap is an unconverged 5.88 eV. Extrapolating the mesh, from 64 and 96 points, changes that by 0.00 eV. Extrapolating the basis, by runs with harder PAW files and cutoffs of up to 260 eV on a coarser mesh, and by a remainder that is fitted to higher cutoffs in small cells, changes it by +0.65 eV. The numerical error is about ±0.11 eV, mostly from the basis.", "The remaining notes are on the crystal's structure and ground state.", "Learned potentials relaxed some other structures of this formula and put them higher, and DFT didn't calculate them, so one may still be lower."]}, "run_times": {"this_property": ["Our DFT code, G₀W₀@r²SCAN quasiparticle energies with their ground state, 4 runs (14 atoms): from 13 s (12 k-points, 337 bands, 100 eV screening cutoff) to 52 s (4×4×4 k-mesh, 337 bands, 100 eV screening cutoff) on 4 vCPUs (Intel Xeon), summing to 2.0 min.", "Our DFT code, G₀W₀@r²SCAN quasiparticle energies with their ground state, 2 runs (14 atoms): 19 s (12 k-points, 1,309 bands, 260 eV screening cutoff) and 24 s (96 k-points, 337 bands, 100 eV screening cutoff) on 16 vCPUs.", "Our DFT code, r²SCAN single point with band energies (14 atoms, 96 k-points, bands at 16 k-points): 7 s on 4 vCPUs (Intel Xeon).", "Together these used 20 vCPU-minutes."]}}